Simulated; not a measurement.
{"formula": "Ca2Pt3AuGe4", "space_group": "P-4m2", "property": "Mössbauer parameters", "of": {"nucleus": "197Au"}, "method": {"name": "r²SCAN", "program": "dft", "known_error": "Those of linear gold(I) were 11 to 38% too small, and those of square-planar gold(III) up to 1.9 mm/s off, most of all where the measured one is near zero."}, "notes": ["Spin–orbit coupling is left out, which can move the gradients at and beside Pt and Au. In our tests it moved some heavy elements' by next to nothing, and Bi's in Bi₂Se₃ by over half.", "The line was fitted to shifts from −1.47 to +2.45 mm/s, so one outside that range may be further off."], "structure": {"cell": {"a": 4.366, "c": 10.068}, "sites": [["Ca", "2g", 0, 0.5, 0.2533], ["Pt", "1a", 0, 0, 0], ["Pt", "2g", 0, 0.5, 0.6222], ["Au", "1b", 0.5, 0.5, 0], ["Ge", "1c", 0.5, 0.5, 0.5], ["Ge", "1d", 0, 0, 0.5], ["Ge", "2g", 0, 0.5, 0.8655]], "relaxed_in": "r²SCAN", "starting_structure": "a calculated one from the Alexandria database"}, "values": {"sites": {"Au": {"isomer_shift_mm_per_s": null, "quadrupole_splitting_mm_per_s": 0.72, "Vzz_1e21_V_per_m2": 6.77, "asymmetry": 0, "Vzz_axis": "along c"}}}, "ground_state": {"method": "r²SCAN", "program": "dft", "energy_above_hull_meV_per_atom": 21, "magnetic_order": "none"}, "notes_on_the_results": {"notes": ["The parameters are for atoms at rest. Velocities are for the γ ray of 77.3 keV. The splitting has the sign of eQVzz, for the ground level's tabulated quadrupole moment Q of +547 mb (Stone, IAEA, INDC(NDS)-0833, 2021).", "At Au the isomer shift comes out as +2.60 mm/s.", "At Au, a coarser mesh of k-points changes the quadrupole splitting by 0.05 mm/s.", "By Löwdin's projections in the DFT code, Au's d orbitals hold 9.58 electrons, and dxy + dx²−y² − (dxz + dyz)/2 − dz² is 0.00, with z along the axis of Vzz. These counts move charge from anions to cations, so they compare only between sites with like neighbours, and to about 0.03 electron. A positive imbalance makes Vzz more positive, but uneven p orbitals, which aren't counted, often outweigh it.", "The isomer shift is against a source in Pt, from the density at the nucleus by a straight line that is fitted to the measured shifts of 12 sites. It misses those by nearly a fifth of their range, so the shift isn't given as a value."]}, "run_times": {"this_property": ["r²SCAN single point with electric field gradients (10 atoms, 2,028 k-points): 3.1 min on 4 vCPUs (Intel Xeon).", "r²SCAN single point with electric field gradients on a coarser k-mesh as a check (10 atoms, 968 k-points): 68 s on 4 vCPUs (Intel Xeon).", "r²SCAN single point (10 atoms, 486 k-points): 44 s on 4 vCPUs (AMD EPYC).", "Together these used 20 vCPU-minutes."]}}